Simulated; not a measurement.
{"property": "capture of carriers at a defect's level", "host": "monoclinic HfO₂", "formula": "HfO2", "space_group": "P2_1/c", "defect": "an interstitial O", "symbol": "O_i", "level": "(+1/0)", "series": ["Capture at the levels of O_i in monoclinic HfO₂", "Capture at the (+1/0) level of O_i in monoclinic HfO₂, alone and with a neighbouring defect", "Capture at the (+1/0) level of interstitials in monoclinic HfO₂", "Capture at the (+1/0) level of interstitial O, in several hosts"], "method": "Every value is calculated by DFT, and not measured, in our plane-wave PAW DFT code. Each is under its method's name: the screened hybrid HSE06; DD-r²SCAN, which is r²SCAN with a share of 1/ε∞ = 0.22 of unscreened exact exchange; the middle-range hybrid HISS; or plain r²SCAN, whose gap is too narrow. The cell has 144 sites, on r²SCAN's lattice, with one mean-value k-point and smooth cutoffs centred on 510 eV (HSE06 and HISS) and 540 eV (DD-r²SCAN and r²SCAN). Each charge's start came from a search of many sites, shapes and spins in r²SCAN and HSE06, on an earlier build. HSE06 relaxed those starts. To find two states that a downhill path joins, one charge's structure is then given the other charge and relaxed. Each method relaxed both states at those spins, and followed each along the line through the minima, with closed shells kept unpolarised. Lower electronic states were searched for at both minima's structures, and not at the other points. The points take a looser SCF tolerance than the default, which moved a test's energy by under 0.2 meV. Where the carrier leaves its orbital on the defect, the difference of the two curves is extended as a straight line. Levels have Kumagai and Oba's correction (Phys. Rev. B 89, 195205), and count from that method's own band edges. The ions beyond the cell are added, as a second vibration that a point charge displaces, to the relaxation energies, Huang–Rhys factors, light, barriers and cross-sections. Cross-sections follow Alkauskas, Yan and Van de Walle (Phys. Rev. B 90, 075202), on each method's anharmonic curves. All take HSE06's electron–phonon coupling with the bands within 26 meV of the edge, uncorrected for the cell's charge, and a point charge's Sommerfeld factor at HSE06's harmonic mean mass. That analysis is by our own code. There is no spin–orbit coupling, dispersion term, vibrational entropy or narrowing of the gap by vibrations.", "lab_check": {"result": "This kind missed most of the marks that were set before it was compared with measurements. Only its levels passed. The figures are HSE06's, mostly for Si, Ge and GaN, and no gate oxide or silicon nitride was checked.", "levels": "Passed in HSE06 and DD-r²SCAN, and missed in the other two. 55 of 57 were found, and missed by 0.13 eV on average (10% of the gap), and by up to 0.67. DD-r²SCAN's missed by 0.13, HISS's by 0.18 and r²SCAN's by 0.28. Differences within a host missed by 0.14 eV, which is 90% of their mean size, though those over 0.2 eV had the right sign in 93% of pairs. The only three in oxides (Ga₂O₃ and ZnO) were all about 0.4 eV too shallow (34 to 71% of their depth). HSE06's gaps of GaN and AlN are 8% too narrow, and the other hybrids' 5 to 16% too wide. Oxides' gaps may be further off.", "relaxation_energies": "Missed. 20 were too large by 0.17 eV on average (53% of the measured mean), as an offset and not a factor, and the other hybrids' were larger still. In GaN about 0.07 eV of that comes from how the measured ones are defined. Changes within a host were good to 28%, and those over 0.1 eV had the right sign in 96% of pairs. Ten phonon energies were 37% too low, largely as they leave out the ions beyond the cell.", "light": "Missed. All 16 energies were too low, by 0.45 eV on average (17%; DD-r²SCAN's missed by 12% and HISS's by 11%) and by up to 1.3 in ZnO, though changes over 0.2 eV within a host all had the right sign. Ten widths in GaN were within 11% on average, but their order was unreliable.", "cross_sections": "Missed badly. 30 of 44 got a value. The 16 that release under three times their relaxation energy were off by a median factor of 10, and by up to 10⁵. The other 14 were off by a median factor of about 6,000, and by up to 10¹⁰ or more, nearly all too low, as were all 7 at attractive centres.", "barriers": "Missed. The cross-sections' own had a value for only 11, which missed by 0.02 eV on average, or as much as their size. Of the 16 classical barriers on the curves, 8 were under 0.1 eV, and the rest were 0.12 to 2.3 eV. So a high barrier or a small cross-section here doesn't show that the real capture is slow."}, "known_error": "A random sample, of 69 levels of 25 defects, was repeated in HSE06 in a cell about twice as large, at one k-point. In gaps over 2 eV the levels moved by 0.3% of the gap on average, the relaxation energies by 1.5% of their mean and the barriers by 5% of theirs. In narrower gaps those were 1.3%, 7% and 27%, the last mostly in a few cases. Cross-sections typically moved under twofold, but at worst by over 10⁵ (in Ge). By the later, fuller set of those repeats, about one in nine distances between the minima, and one in seven Huang–Rhys factors, moved by 10% or more. Searching 26 crossings in all coordinates changed their barriers by about 20% of their mean, and lowered 5 by over 0.1 eV. In a small cell, VASP's HSE06 repeated 172 sums of the two relaxation energies to 0.3% of their mean in the wider gaps, and to 0.5% in the narrower. In one more it ended in another electronic state, and was 55% higher. A barrier that rests on an extended curve is rough. Searching 61 defects again, with three times the random moves, found a lower state at 7 of their 183 stable charges (4%).", "definitions": "Q is the mass-weighted distance along the straight line from the higher charge's minimum (x = 0) to the lower's (x = 1). A charge's relaxation energy is its energy at the other's structure above its own minimum. Its phonon energy is from the cell's curvature along Q about that minimum, and its Huang–Rhys factor counts the phonons in its relaxation. A barrier on the curves is the least classical energy at which the two states meet, with the carrier at its band's edge. Tunnelling or a crossing off the line can make a real activation energy far lower, and a repulsive centre's field adds to it. Marcus's is (released − λ)²/4λ, for the mean relaxation energy λ, where the two are within twofold. A capture is inverted if it releases more than the final charge's relaxation energy. Light's energies are vertical ones, between the level and that band's edge. They're given where they lie in the gap and both charges keep the carrier on the defect, and don't show that it glows. A width is at half height, for a Gaussian. It takes one vibration along the line for all those in the cell, and so is narrower than they would give wherever soft and stiff ones both take part. A cross-section is for direct capture by many phonons alone, into one final structure, and is the coefficient over √(3kT/m), with the density-of-states mass. It leaves out capture through excited or hydrogen-like states, other vibrations, Auger capture and light, so a real one can be far larger. The carrier is taken to be in its band, though many oxides trap holes by themselves. A host's atom between the sites, with an empty site beside it, has sometimes just swung aside by about 1 Å, with its bonds whole. A small v is a vacancy.", "notes_with_values_in_HSE06_unless_they_name_another_method": ["In this host HSE06 traps a hole with no defect, about 0.11 eV from its band's edge. So a defect binds one only by as much as its level is deeper than that.", "Some of these results are doubtful; see the notes after them."], "band_gap_eV": {"HSE06": 5.72, "DD-r²SCAN": 6.58, "HISS": 6.58, "r²SCAN": 4.59}, "level_above_valence_band_eV": {"HSE06": 0.93, "DD-r²SCAN": 1.33, "HISS": 1.34, "r²SCAN": 0.31}, "distance_between_the_minima_u½Å": {"HSE06": 6.21, "DD-r²SCAN": 6.24, "HISS": 6.31, "r²SCAN": 6.19}, "longest_move_of_an_atom_Å": {"HSE06": 0.86, "DD-r²SCAN": 0.86, "HISS": 0.87, "r²SCAN": 0.85}, "part_of_each_relaxation_energy_from_ions_beyond_the_cell_eV": 0.28, "states": [{"charge": 1, "net_spin_μB": 1, "structure_in_HSE06": "One O lies between the sites, with 1 O at 1.36 Å and 3 Hf at 2.17 to 2.77 Å.", "relaxation_is_a_rough_one_from_an_extended_curve_in": "HSE06, DD-r²SCAN and r²SCAN", "relaxation_energy_eV": {"HSE06": 1.27, "DD-r²SCAN": 1.39, "HISS": 1.57, "r²SCAN": 1.0}, "phonon_energy_meV": {"HSE06": 24, "DD-r²SCAN": 24, "HISS": 25, "r²SCAN": 22}, "Huang_Rhys_factor": {"HSE06": 45.0, "DD-r²SCAN": 49.0, "HISS": 55.0, "r²SCAN": 36.0}}, {"charge": 0, "net_spin_μB": 0, "structure_in_HSE06": "One O lies 0.77 Å from a 3-fold site of O, with 1 O at 1.45 Å and 3 Hf at 2.18 to 2.45 Å.", "relaxation_energy_eV": {"HSE06": 1.79, "DD-r²SCAN": 1.86, "HISS": 1.93, "r²SCAN": 1.61}, "phonon_energy_meV": {"HSE06": 30, "DD-r²SCAN": 30, "HISS": 30, "r²SCAN": 29}, "Huang_Rhys_factor": {"HSE06": 54.0, "DD-r²SCAN": 56.0, "HISS": 58.0, "r²SCAN": 49.0}}], "electron_capture": {"reaction": "O_i(+1) + e⁻ → O_i(0)", "centre": "attractive", "energy_released_eV": {"HSE06": 4.79, "DD-r²SCAN": 5.25, "HISS": 5.23, "r²SCAN": 4.28}, "barrier_on_the_curves_eV": {"HSE06": "over 2.5", "DD-r²SCAN": "over 2.5", "HISS": "over 2.5", "r²SCAN": "over 2.5"}, "Marcus's_barrier_eV": {"HSE06": 1.74, "DD-r²SCAN": 2.02, "HISS": 1.73, "r²SCAN": 1.7}, "emitted_light_eV": {"HSE06": 3.0, "DD-r²SCAN": 3.39, "HISS": 3.3, "r²SCAN": 2.67}, "its_width_at_0_K_eV": {"HSE06": 0.42, "DD-r²SCAN": 0.42, "HISS": 0.42, "r²SCAN": 0.4}, "doubts_on_the_cross_section": "An attractive centre often captures much faster through its hydrogen-like states.", "direct_multiphonon_cross_section_at_300_K_cm²": {"HSE06": "under 1e-24", "DD-r²SCAN": "under 1e-24", "HISS": "under 1e-24", "r²SCAN": "under 1e-24"}, "in_HSE06": {"coupling_eV_per_u½Å": 0.0051, "coupling_taken_at": "O_i(+1)", "Sommerfeld_factor_at_300_K": 10.0}}, "hole_capture": {"reaction": "O_i(0) + h⁺ → O_i(+1)", "centre": "neutral", "energy_released_eV": {"HSE06": 0.93, "DD-r²SCAN": 1.33, "HISS": 1.34, "r²SCAN": 0.31}, "barrier_rests_on_an_extended_curve_in": "HSE06, DD-r²SCAN and r²SCAN", "barrier_on_the_curves_eV": {"HSE06": 0.05, "DD-r²SCAN": 0.0, "HISS": 0.02}, "Marcus's_barrier_eV": {"HSE06": 0.06, "DD-r²SCAN": 0.01, "HISS": 0.02, "r²SCAN": 0.19}, "absorbed_light_that_frees_the_carrier_eV": {"HSE06": 2.72, "DD-r²SCAN": 3.19, "HISS": 3.28, "r²SCAN": 1.92}, "doubts_on_the_cross_section": "A value over 1.4e-14 cm² passes what s-wave scattering allows at 300 K, so it only shows that the capture is very fast.", "direct_multiphonon_cross_section_at_300_K_cm²": {"HSE06": 4.7e-15, "DD-r²SCAN": 2.2e-14, "HISS": 1.3e-14, "r²SCAN": 1.6e-17}, "its_range_among_the_hybrids_in_decades": 0.7, "in_HSE06": {"coupling_eV_per_u½Å": 0.011, "coupling_taken_at": "O_i(+1)", "Sommerfeld_factor_at_300_K": 1.0, "coefficient_at_300_K_cm³_per_s": 3.1e-08, "cross_section_cm²": {"150 K": 4.7e-15, "450 K": 4.8e-15}, "its_activation_energy_near_300_K_eV": 0.0}}, "agreement_between_methods": {"the_level_lies": {"in the gap's lower half": "HSE06, DD-r²SCAN, HISS and r²SCAN"}, "the_lower_barrier_on_the_curves_is": {"the hole's": "HSE06, DD-r²SCAN, HISS and r²SCAN"}, "the_electron's_capture_is": {"inverted": "HSE06, DD-r²SCAN, HISS and r²SCAN"}, "the_hole's_capture_is": {"not inverted": "HSE06, DD-r²SCAN, HISS and r²SCAN"}, "range_of_λ_among_the_hybrids_as_percent_of_its_mean": 13}, "atoms_in_HSE06": {"orbital_that_takes_the_carrier": "By Löwdin's projections at x = 0.5 and one k-point, which can make like atoms differ, it has 41% on O1 (mostly p), 18% on O2 (mostly p), 13% on O3 (mostly p) and 13% on O4 (mostly p), and 2% on the half of the atoms that is furthest from the defect.", "bonds_and_near_distances_that_change_most_Å_from_+1_to_0": ["Hf4–O1 2.983 → 2.272", "Hf3–O1 2.770 → 2.229", "Hf2–O1 2.596 → 3.088", "O1–O3 2.20 → 2.61", "O2–Hf3 2.347 → 2.450", "O10–Hf5 2.290 → 2.189", "O10–Hf3 2.186 → 2.280"], "columns": "atom | place at x = 0, in Å from the defect's middle | move to x = 1, in Å | moments at x = 0 and 1, in μB | Bader charges likewise", "nearest_atoms": ["O1 | 0.00 0.00 0.00 | 0.12 -0.75 -0.15 | 0.52 0.00 | -0.32 -0.74", "O2 | 0.27 -1.23 -0.52 | 0.48 -0.54 -0.46 | 0.16 0.00 | -0.65 -0.73", "Hf1 | 1.71 0.37 -1.29 | -0.09 -0.07 0.01 | 0.00 0.00 | 2.76 2.77", "O3 | -0.03 1.49 -1.63 | -0.06 -0.06 0.05 | 0.18 0.00 | -1.25 -1.35", "O4 | -0.07 -0.56 2.23 | -0.01 0.07 0.03 | 0.09 0.00 | -1.30 -1.35", "O5 | -0.56 2.17 1.12 | 0.01 -0.05 -0.02 | 0.00 0.00 | -1.35 -1.36", "Hf2 | -1.73 0.63 1.83 | -0.02 0.02 0.04 | 0.00 0.00 | 2.79 2.77", "O6 | -2.45 -0.87 0.45 | -0.01 0.06 0.01 | 0.00 0.00 | -1.40 -1.40", "O7 | 2.61 -0.80 0.41 | 0.06 -0.01 0.01 | 0.00 0.00 | -1.41 -1.41", "Hf3 | 1.18 -2.01 1.50 | -0.02 0.09 -0.07 | 0.00 0.00 | 2.77 2.78", "Hf4 | -1.50 -2.46 -0.78 | 0.17 0.08 -0.01 | 0.00 0.00 | 2.75 2.77", "O8 | 0.82 -0.44 -3.05 | 0.05 0.11 -0.13 | 0.01 0.00 | -1.36 -1.36", "O9 | -0.14 -3.79 -1.50 | -0.10 -0.23 0.05 | 0.00 0.00 | -1.36 -1.35", "O10 | 2.20 -3.46 0.21 | 0.06 -0.07 0.03 | 0.00 0.00 | -1.41 -1.40", "O11 | 0.32 2.14 -4.15 | -0.03 0.05 0.02 | 0.01 0.00 | -1.35 -1.35", "Hf5 | 3.39 -4.54 1.84 | -0.02 0.01 0.00 | 0.00 0.00 | 2.77 2.77"]}, "curves_in_HSE06": {"columns": "x | Q in u½Å | the cell's energy in eV above its own minimum, of O_i(+1) | of O_i(0). Brackets mark a point that the curve leaves out, as one charge's electrons are changing their state there or before it, and a dash one that wasn't obtained.", "points": ["-0.77 | -4.81 | 2.609 | 5.143", "-0.60 | -3.70 | 1.423 | 3.755", "-0.42 | -2.60 | 0.634 | 2.761", "-0.26 | -1.60 | 0.213 | 2.131", "0.00 | 0.00 | 0.000 | 1.505", "0.12 | 0.78 | 0.035 | 1.288", "0.25 | 1.55 | 0.124 | 1.084", "0.38 | 2.33 | 0.241 | 0.872", "0.50 | 3.11 | 0.373 | 0.646", "0.62 | 3.88 | 0.509 | 0.417", "0.75 | 4.66 | 0.649 | 0.210", "0.88 | 5.44 | 0.793 | 0.059", "1.00 | 6.21 | (0.922) | 0.000", "1.20 | 7.44 | (1.153) | 0.185", "1.35 | 8.39 | – | 0.624", "1.51 | 9.39 | – | 1.413", "1.68 | 10.43 | – | 2.599"]}, "host_crystal": {"primitive_cell_Å": ["5.1136 0.0000 -0.0068", "0.0000 5.1816 0.0000", "-0.8647 0.0000 5.2237"], "supercell_matrix": [[-1, 2, -1], [1, 2, 1], [2, -1, -1]], "nearest_image_Å": 12.4, "means_over_directions_in_r²SCAN": {"optical_permittivity": 4.55, "static_permittivity": 17.6, "mean_longitudinal_optical_phonon_meV": 83}, "masses_of_one_band_and_valley_in_HSE06": {"electron": {"density_of_states": 1.6, "harmonic_mean": 1.3}, "hole": {"density_of_states": 3.1, "harmonic_mean": 2.7}}}, "notes_on_the_results": {"notes_with_values_in_HSE06_unless_they_name_another_method": ["In HSE06, DD-r²SCAN, HISS and r²SCAN an atom moves by over 0.6 Å, so one straight vibration describes the change only roughly."]}, "run_times": ["HSE06 relaxation and search for lower electronic states in our DFT code, 3 runs (145 atoms): 33 to 35 s each on one H200.", "HSE06 in our DFT code: both charges' relaxations, the points of both curves, and the searches for lower electronic states (145 atoms): 272 s on one H200.", "HSE06 relaxation of the perfect supercell, and band edges in the primitive cell, in our DFT code (144 atoms): 19 s on one H200.", "HSE06 electron–phonon couplings with the band edges in our DFT code (145 atoms): 150 s on one H200.", "DD-r²SCAN in our DFT code: both charges' relaxations, the points of both curves, and the searches for lower electronic states (145 atoms): 332 s on one H200.", "DD-r²SCAN relaxation of the perfect supercell, and band edges in the primitive cell, in our DFT code (144 atoms): 17 s on one H200.", "HISS in our DFT code: both charges' relaxations, the points of both curves, and the searches for lower electronic states (145 atoms): 295 s on one H200.", "HISS relaxation of the perfect supercell, and band edges in the primitive cell, in our DFT code (144 atoms): 49 s on one H200.", "r²SCAN in our DFT code: both charges' relaxations, the points of both curves, and the searches for lower electronic states (145 atoms): 729 s on 32 vCPUs (AMD EPYC).", "r²SCAN relaxation of the perfect supercell, and band edges in the primitive cell, in our DFT code (144 atoms): 20 s on 32 vCPUs (AMD EPYC)."]}